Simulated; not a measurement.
{"formula": "C16H18O3", "space_group": "P2_1", "property": "relaxed structure and formation energy", "method": {"name": "r²SCAN+rVV10", "program": "dft", "known_error": "On molecular and organic crystals with hydrogen in our tests, none with a Hubbard U, it put 14 formation energies 0.1 eV per atom below their measured enthalpies, and made volumes 5% too small, on average. Its competing phases and elements may have used any of our builds. Put on one zero, their energies agreed within 0.13 meV per atom in nine of ten, but about one magnetic run in fifty ended in another state."}, "notes": ["The hull is built from a list of measured and predicted phases of these elements, in the same method. Most of those were relaxed by a learned potential and then loosely by DFT, which in a few left the potential's cell as it was.", "The formation energy leaves out zero-point energy, which matters with so much hydrogen.", "The cohesive energy is relative to free atoms, and not to free molecules.", "An organic compound can lie far above the hull and still keep, since its bonds change only over high barriers.", "The groups are judged by their atoms' distances, and leave out bonds to metals.", "A label such as C1 counts that element's sites, in the structure's order.", "The formation energy is relative to graphite, H₂ molecules and O₂ molecules.", "Our list of phases has no other structure of this formula, so none was compared.", "In a crystal of molecules, the gap in r²SCAN+rVV10 was typically 35 to 45% narrower than by G₀W₀ in our tests."], "structure": {"cell": {"a": 9.155, "b": 7.308, "c": 9.541, "beta": 90.3}, "sites": [["C", "2a", 0.0106, 0, 0.454], ["C", "2a", 0.082, 0.5124, 0.9759], ["C", "2a", 0.143, 0.3853, 0.0879], ["C", "2a", 0.1902, 0.5257, 0.8554], ["C", "2a", 0.2057, 0.0458, 0.6155], ["C", "2a", 0.2488, 0.6059, 0.2635], ["C", "2a", 0.2642, 0.0186, 0.7488], ["C", "2a", 0.2846, 0.1458, 0.5171], ["C", "2a", 0.2842, 0.4595, 0.1533], ["C", "2a", 0.3427, 0.5519, 0.9059], ["C", "2a", 0.3652, 0.7534, 0.2838], ["C", "2a", 0.3866, 0.5275, 0.0394], ["C", "2a", 0.404, 0.0817, 0.7817], ["C", "2a", 0.4226, 0.2118, 0.552], ["C", "2a", 0.4558, 0.0519, 0.9275], ["C", "2a", 0.4862, 0.1793, 0.6824], ["H", "2a", -0.0081, 0.1454, 0.4336], ["H", "2a", 0.0246, 0.965, 0.0618], ["H", "2a", 0.0642, 0.6489, 0.0198], ["H", "2a", 0.0812, 0.9437, 0.3724], ["H", "2a", 0.0648, 0.3622, 0.1725], ["H", "2a", 0.0933, 0.4277, 0.5469], ["H", "2a", 0.1615, 0.635, 0.7817], ["H", "2a", 0.146, 0.6727, 0.2344], ["H", "2a", 0.1678, 0.2528, 0.0404], ["H", "2a", 0.1884, 0.3986, 0.7933], ["H", "2a", 0.2017, 0.9469, 0.8277], ["H", "2a", 0.2296, 0.5328, 0.3617], ["H", "2a", 0.2428, 0.1738, 0.413], ["H", "2a", 0.3321, 0.8442, 0.3689], ["H", "2a", 0.3699, 0.8375, 0.1891], ["H", "2a", 0.3616, 0.2102, 0.1619], ["H", "2a", 0.4233, 0.5918, 0.8284], ["H", "2a", 0.481, 0.2909, 0.474], ["O", "2a", 0.0717, 0.9713, 0.5899], ["O", "2a", 0.3558, 0.3129, 0.227], ["O", "2a", 0.3635, 0.0455, 0.0216]], "relaxed_in": "r²SCAN+rVV10", "before_relaxation": {"source": "a measured one from the Crystallography Open Database", "space_group": "P2_1", "cell": {"a": 9.338, "b": 7.415, "c": 9.706, "beta": 91.65}, "sites": [["C", "2a", 0.0131, 0, 0.4564], ["C", "2a", 0.0814, 0.505, 0.9834], ["C", "2a", 0.1461, 0.3802, 0.0926], ["C", "2a", 0.1829, 0.5233, 0.8644], ["C", "2a", 0.2096, 0.048, 0.6157], ["C", "2a", 0.2536, 0.5996, 0.2647], ["C", "2a", 0.269, 0.0206, 0.7469], ["C", "2a", 0.2861, 0.1433, 0.5192], ["C", "2a", 0.2857, 0.456, 0.1561], ["C", "2a", 0.3345, 0.5509, 0.9139], ["C", "2a", 0.3662, 0.7479, 0.2828], ["C", "2a", 0.3819, 0.5245, 0.0436], ["C", "2a", 0.4065, 0.0826, 0.7802], ["C", "2a", 0.4222, 0.2077, 0.5547], ["C", "2a", 0.4617, 0.0511, 0.9248], ["C", "2a", 0.4861, 0.1773, 0.6829], ["H", "2a", 0.0011, 0.1263, 0.4379], ["H", "2a", 0.0097, 0.9568, 0.0502], ["H", "2a", 0.0641, 0.6228, 0.0233], ["H", "2a", 0.0748, 0.9482, 0.3896], ["H", "2a", 0.0777, 0.3624, 0.1648], ["H", "2a", 0.0785, 0.4412, 0.5489], ["H", "2a", 0.1533, 0.6247, 0.8073], ["H", "2a", 0.1626, 0.6556, 0.24], ["H", "2a", 0.165, 0.2636, 0.0515], ["H", "2a", 0.1773, 0.4153, 0.8081], ["H", "2a", 0.2167, 0.9605, 0.8129], ["H", "2a", 0.2428, 0.5399, 0.3527], ["H", "2a", 0.2467, 0.1639, 0.4315], ["H", "2a", 0.3375, 0.8284, 0.3558], ["H", "2a", 0.3692, 0.8177, 0.1984], ["H", "2a", 0.3698, 0.2262, 0.177], ["H", "2a", 0.4003, 0.5892, 0.85], ["H", "2a", 0.4719, 0.2734, 0.4899], ["O", "2a", 0.0756, 0.9764, 0.5914], ["O", "2a", 0.36, 0.3123, 0.2289], ["O", "2a", 0.3748, 0.0456, 0.0173]]}}, "values": {"formation_energy_eV_per_atom": -0.188, "energy_above_hull_meV_per_atom": 176, "cohesive_energy_eV_per_atom": 4.89, "band_gap_eV": 2.54, "gap_is_direct": true, "least_direct_gap_eV": 2.54, "density_g_per_cm3": 1.34, "volume_Å3_per_atom": 8.63, "magnetic_order": "none", "covalent_groups_of_non_metals_per_formula_unit": {"C16H18O3": 1}, "dimensions_of_bonding": 0, "is_polar": true, "nearest_neighbours_Å": {"H–O": 0.98, "C–H": 1.08, "C–O": 1.24, "C–C": 1.35}, "neighbours": {"C1": "3 H (2 at 1.09 and 1 at 1.10 Å) and 1 O at 1.42 Å", "C2, C3, C4, C6 and C11": "2 H at 1.09 to 1.10 Å (105 to 108° apart) and 2 C at 1.49 to 1.54 Å (C–C–C 109 to 115°)", "C5 and C15": "1 O at 1.24 to 1.36 Å and 2 C at 1.39 to 1.49 Å", "C7, C8, C10 and C14": "1 H at 1.08 to 1.09 Å and 2 C at 1.35 to 1.49 Å (C–C–C 120 to 124°)", "C9": "1 O at 1.44 Å and 3 C (1 at 1.52, 1 at 1.53 and 1 at 1.54 Å)", "C12, C13 and C16": "3 C at 1.35 to 1.52 Å", "H1, H2, H3, H4, H5, H6, H7, H8, H9, H10, H11, H12, H13, H14, H15, H17 and H18": "1 C at 1.08 to 1.10 Å", "H16": "1 O at 0.98 Å, facing 1 O at 1.80 Å (O–H···O 171°)", "O1": "2 C at 1.36 and 1.42 Å (117° apart)", "O2": "1 H at 0.98 Å and 1 C at 1.44 Å", "O3": "1 C at 1.24 Å"}, "lowest_mixture_of_other_formulas": [{"formula": "CH4", "space_group": "I-43m", "share_of_atoms": 0.405, "formation_energy_eV_per_atom": -0.258, "structure_is_from": "the Materials Project"}, {"formula": "C", "share_of_atoms": 0.351}, {"formula": "H2O", "space_group": "R-3", "share_of_atoms": 0.243, "formation_energy_eV_per_atom": -1.067, "structure_is_from": "the Materials Project"}], "energy_above_that_mixture_meV_per_atom": 176}, "measured": ["Measured at 150 K: a = 9.338 Å, b = 7.415 Å, c = 9.706 Å and β = 91.65° (Mato et al., Journal of the American Chemical Society, 2019; COD 4127470). The relaxed volume is 5.0% smaller. In the measured cell, the relaxed fractional coordinates put every atom but H within 0.12 Å of its measured place, and every H within 0.31 Å. A measured place of H is often rough, above all where it was found with X-rays, which hardly see H and put it too near the atom that it is bonded to."], "notes_on_the_results": {"notes": ["DFT reaches this structure both by itself and after a learned potential has taken the relaxation's first steps. No distortion of lower symmetry was looked for, except any that an order of spins or orbitals brings, so the crystal may be unstable against one.", "The strongest bonds, judged by their lengths, form separate C₁₆H₁₈O₃ groups, and the shortest contact between those is H–O at 1.80 Å. Between atoms other than H it is O–O at 2.77 Å.", "No moments survive from a start with parallel spins.", "The band gap is direct, at the zone-boundary point k = (0.5, 0, −0.5). The valence bands are as high at the zone-boundary point k = (0.5, 0, 0), to within 0.01 eV. The conduction bands are as low at the zone-boundary point k = (0, 0, 0.5), to within 0.01 eV. Here k is in the reciprocal axes of the conventional cell."]}, "run_times": {"relaxation_and_ground_state": ["The learned potential PET-MAD, first guess at the structure, which DFT may not use (74 atoms): 61 s on 4 vCPUs (AMD EPYC).", "r²SCAN+rVV10 single point, 2 runs (74 atoms, spin-polarised): 32 s (18 k-points) and 41 s (3×3×3 k-mesh) on 16 vCPUs (Intel Xeon).", "r²SCAN+rVV10 relaxation, 3 runs (74 atoms): from 36 s (75 k-points, 2 steps) to 74 s (18 k-points, 14 steps) on 16 vCPUs (Intel Xeon), summing to 2.7 min.", "r²SCAN+rVV10 single point with band energies, 2 runs (74 atoms, 16 k-points): 17 s (bands at 50 k-points) and 48 s (bands at 70 k-points) on 16 vCPUs.", "Together these used 84 vCPU-minutes."]}}